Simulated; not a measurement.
{"formula": "Cu3RuO6", "space_group": "R-3", "property": "electric field gradients and quadrupole couplings", "method": {"name": "r²SCAN+U (U = 3 eV on Cu)", "program": "dft", "known_error": "In our tests on 74 crystals, none a known magnet or with a U, 83 quadrupole couplings lay typically 10% from the measured ones, but small ones can be far off, and in four salts with nearly degenerate d orbitals Fe's Mössbauer splittings were mostly 1.6 to 3 times too large."}, "notes": ["The gradients are for atoms at rest. Vzz is the tensor's principal value of largest size. A coupling is the size of eQVzz/h, for the isotope's tabulated quadrupole moment Q (Stone, IAEA, INDC(NDS)-0833, 2021). A site's number counts its element's sites in the structure's order.", "The gradients are those of the magnetic state, whose order, uneven filling of the orbitals or slight distortion can give a site a gradient or an asymmetry that the structure's symmetry forbids. Where it makes a site's atoms differ, the largest is given. An NQR line leaves out the hyperfine field of that order, which would split it.", "The remaining notes are on the crystal's structure and ground state.", "r²SCAN+U can choose the wrong magnetic order, or give one to a crystal that really has none."], "caution": "Some of these results are doubtful; see the notes after them.", "structure": {"cell": {"a": 8.759, "c": 9.282}, "sites": [["Cu", "18f", 0.0319, 0.2858, 0.2017], ["Ru", "3a", 0, 0, 0], ["Ru", "3b", 0, 0, 0.5], ["O", "18f", 0.0118, 0.8215, 0.61], ["O", "18f", 0.0196, 0.8334, 0.123]], "relaxed_in": "r²SCAN+U (U = 3 eV on Cu)", "starting_structure": "a calculated one from the Alexandria database"}, "values": {"sites": {"Cu": {"Vzz_1e21_V_per_m2": -13.1, "asymmetry": 0.04, "Vzz_axis": "at 76° to its shortest bond (to O)", "isotope": "63Cu", "quadrupole_coupling_size_MHz": 69.6, "highest_NQR_line_MHz": 34.8}, "Ru1": {"Vzz_1e21_V_per_m2": 0.73, "asymmetry": 0.0, "isotope": "101Ru", "quadrupole_coupling_size_MHz": 8.14, "highest_NQR_line_MHz": 2.44}, "Ru2": {"Vzz_1e21_V_per_m2": -2.89, "asymmetry": 0.0, "isotope": "101Ru", "quadrupole_coupling_size_MHz": 32.1, "highest_NQR_line_MHz": 9.63}, "O1": {"Vzz_1e21_V_per_m2": -4.8, "asymmetry": 0.87, "isotope": "17O", "quadrupole_coupling_size_MHz": 2.97, "highest_NQR_line_MHz": 0.803}, "O2": {"Vzz_1e21_V_per_m2": -5.6, "asymmetry": 0.69, "isotope": "17O", "quadrupole_coupling_size_MHz": 3.46, "highest_NQR_line_MHz": 0.965}}}, "ground_state": {"method": "r²SCAN+U", "program": "dft", "energy_above_hull_meV_per_atom": 85, "magnetic_order": "ferrimagnetic"}, "notes_on_the_results": {"notes": ["Among the atoms of Cu, Vzz lies along 3 different directions.", "By Löwdin's projections, Cu's d orbitals hold 9.27 electrons, and dxy + dx²−y² − (dxz + dyz)/2 − dz² is −0.60, with z along the axis of Vzz. These counts move charge from anions to cations, so they compare only between sites with like neighbours, and to about 0.03 electron. A positive imbalance makes Vzz more positive, but uneven p orbitals, which aren't counted, often outweigh it.", "At Ru1, Ru2, O1 and O2, a coarser mesh of k-points may change the gradient by up to a quarter, or by 0.04 × 10²¹ V/m² where it is small.", "Where the asymmetry is near 1, Vzz's sign and axis say little.", "The remaining notes are on the crystal's structure and ground state.", "The electrons with a U may settle in several states, and this is the lowest that a search found in this cell.", "The crystal comes out as a metal with its U, which suits insulators: a U favours moments, and an order of charges or orbitals that would open a gap can be missed.", "The ground state leaves out spin–orbit coupling, which is strong on Ru, and can change or remove the moments, and with them the order and any gap."]}, "run_times": {"this_property": ["r²SCAN+U single point with electric field gradients, 2 runs (20 atoms, spin-polarised): 55 s (540 k-points) and 1.9 min (1,024 k-points) on 16 vCPUs (AMD EPYC).", "r²SCAN+U single point (20 atoms, 540 k-points, spin-polarised): 81 s on 16 vCPUs (AMD EPYC).", "Together these used 67 vCPU-minutes."]}}